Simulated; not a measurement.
{"formula": "AgF", "space_group": "P6_3/mcm", "property": "electric field gradients and quadrupole couplings", "method": {"name": "r²SCAN", "program": "dft", "known_error": "In our tests on 74 crystals, 83 quadrupole couplings of various elements lay typically 10% from the measured ones, and within 25% four times in five, though small ones can be far off."}, "notes": ["The gradients are for atoms at rest. Vzz is the tensor's principal value of largest size.", "The remaining notes are on the crystal's structure and ground state.", "r²SCAN puts Cu's and Ag's filled d levels too high, so such a compound's gap is typically 1 to 2 eV too narrow, and can close."], "caution": "Some of these results are doubtful; see the notes after them.", "structure": {"cell": {"a": 6.596, "c": 5.059}, "sites": [["Ag", "6g", 0.2574, 0, 0.25], ["F", "6g", 0.6097, 0, 0.25]], "relaxed_in": "r²SCAN", "starting_structure": "a calculated one from the Alexandria database"}, "values": {"sites": {"Ag": {"Vzz_1e21_V_per_m2": 6.43, "asymmetry": 0.8, "Vzz_axis": "along c"}, "F": {"Vzz_1e21_V_per_m2": 7.94, "asymmetry": 0.25}}}, "ground_state": {"method": "r²SCAN", "program": "dft", "energy_above_hull_meV_per_atom": 61, "magnetic_order": "none"}, "notes_on_the_results": {"notes": ["By Löwdin's projections, Ag's d orbitals hold 9.87 electrons, and dxy + dx²−y² − (dxz + dyz)/2 − dz² is −0.04, with z along the axis of Vzz. These counts move charge from anions to cations, so they compare only between sites with like neighbours, and to about 0.03 electron. A positive imbalance makes Vzz more positive, but uneven p orbitals, which aren't counted, often outweigh it.", "Where the asymmetry is near 1, Vzz's sign and axis say little.", "The remaining notes are on the crystal's structure and ground state.", "The crystal lies 61 meV per atom above another structure of this formula, one from our own calculations in space group P6_3/mmc.", "Another structure of this formula, a measured one (COD 9008598) in space group Fm-3m, lies 41 meV per atom below the crystal."]}, "run_times": {"this_property": ["r²SCAN single point with electric field gradients (12 atoms, 288 k-points): 14 s on 4 vCPUs (Intel Xeon).", "r²SCAN single point (12 atoms, 288 k-points): 19 s on 4 vCPUs (Intel Xeon).", "Together these used 2.2 vCPU-minutes."]}}